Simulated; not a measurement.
{"formula": "V3Ga", "space_group": "Pm-3n", "property": "sound speeds, the Debye temperature, and rough estimates of the thermal conductivity", "method": {"name": "Christoffel's equation for sound, starting from the crystal as relaxed in SCAN", "program": "VASP 6.6.1", "run_in": "SCAN", "by_quantity": ["Debye temperature, longitudinal speed of sound, transverse speed of sound: SCAN, from the elastic constants"], "in_general": "The elastic constants, from strained cells in the ground state's own method, give the speeds and the Debye temperature. Cahill's model gives the conductivity of a glass, and Slack's formula a rough one for the crystal, with no scattering calculated and the anharmonicity guessed from Poisson's ratio. In our test on 51 measured crystals, with r²SCAN's elastic constants, Slack's was typically off by a factor of 2.6, either way. The ground state's own program gives the stresses. Our own scripts fit the elastic constants to them, and apply the published formulas."}, "values": {"longitudinal_sound_speed_of_a_polycrystal_in_km/s": 5.87, "shear_sound_speed_of_a_polycrystal_in_km/s": 3.16, "Debye_mean_of_the_sound_speeds_in_km/s": 3.53, "highest_sound_speed_in_any_direction_in_km/s": 5.98, "lowest_sound_speed_in_any_direction_in_km/s": 3.06, "acoustic_impedance_of_a_polycrystal_in_MRayl": 39.3, "Debye_temperature_from_the_elastic_constants_in_K": 438, "least_lattice_thermal_conductivity_at_300_K_by_Cahill's_model_in_W/(m_K)": 1.02, "lattice_thermal_conductivity_at_300_K_by_Slack's_formula_in_W/(m_K)": null}, "structure": {"cell": {"a": 4.798}, "sites": [["V", "6c", 0.25, 0, 0.5], ["Ga", "2a", 0, 0, 0]], "relaxed_in": "SCAN", "starting_structure": "a calculated one from the Materials Project"}, "notes_on_the_results": {"notes": ["Sound, from the elastic constants by VASP's SCAN: in a polycrystal 5.87 km/s lengthwise and 3.16 in shear, from a bulk modulus of 141 GPa, a shear modulus of 66.9 GPa and a density of 6.69 g/cm³. Its acoustic impedance is 39.3 MRayl.", "The three waves' speeds in km/s are 5.98, 3.06 and 3.06 along a. Over all directions they range from 3.06 to 5.98.", "Debye temperature: 438 K, from a mean speed of 3.53 km/s, which is over the single crystal's directions and weights the slowest waves most.", "Cahill's model gives 1.02 W/(m K) at 300 K for the conductivity that its lattice would have as a glass, which is roughly the least that it could have.", "In SCAN it is a metal, whose electrons carry and scatter heat, so Slack's estimate is left out."]}, "run_times": {"this_calculation": ["The learned potential PET-OMat, finite-difference Hessian to precondition DFT's relaxation, 5 runs (8 atoms): 8 to 10 s each on 4 vCPUs (Intel Xeon), summing to 46 s.", "VASP, SCAN relaxation in a fixed cell for the elastic constants, 5 runs (8 atoms, 14×14×14 k-mesh, spin-polarised): from 31 min (3 steps) to 5.1 h (7 steps) on 32 vCPUs, summing to 16 h.", "Together these used 521 vCPU-hours."]}}